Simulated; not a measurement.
{"formula": "Ba2NiRhBi4", "space_group": "Amm2", "property": "Bader charges", "method": {"name": "r²SCAN+rVV10, with Bader's analysis of the density", "program": "our DFT code", "known_error": "In our tests on over 100 crystals, our DFT code's and VASP's mean charges of an element differed by 0.01 e in the median, and by about 0.3 e at most, in perchlorates, where our DFT code's match a calculation with all the electrons."}, "notes": ["Sites are numbered by element in the order of the structure's list, and are given only where an element's atoms differ by 0.05 e or more.", "A Bader charge is not an oxidation state: in a salt it's usually smaller, and in an alloy it also counts how the atoms share the space.", "Our own script averages the atoms' charges, and gives any maximum of the density on a bond between two like atoms of a non-metal or metalloid to those atoms.", "Electrons between the atoms, as in an electride, count as an atom's unless the density has a maximum there.", "The values leave out spin–orbit coupling."], "values": {"mean_charges_e": {"Ba": 1.26, "Ni": -0.32, "Rh": -0.72, "Bi": -0.37}, "charges_of_unlike_sites_e": {"Bi1": -0.13, "Bi2": -0.68, "Bi3": -0.56, "Bi4": -0.11}, "mean_basin_volumes_Å3": {"Ba": 28.3, "Ni": 17.2, "Rh": 23.0, "Bi": 33.8}}, "structure": {"cell": {"a": 4.988, "b": 4.949, "c": 18.788}, "sites": [["Ba", "2a", 0, 0, 0], ["Ba", "2b", 0.5, 0, 0.2129], ["Ni", "2a", 0, 0, 0.7971], ["Rh", "2b", 0.5, 0, 0.4162], ["Bi", "2a", 0, 0, 0.3553], ["Bi", "2a", 0, 0, 0.66], ["Bi", "2b", 0.5, 0, 0.5577], ["Bi", "2b", 0.5, 0, 0.8534]], "relaxed_in": "r²SCAN+rVV10", "starting_structure": "a calculated one from the Open Quantum Materials Database"}, "ground_state": {"method": "r²SCAN+rVV10", "program": "our DFT code", "energy_above_hull_meV_per_atom": 26, "magnetic_order": "none"}, "run_times": {"this_property": ["Our DFT code, r²SCAN+rVV10 single point with Bader charges (8 atoms, 400 k-points): 33 s on 16 vCPUs (AMD EPYC)."]}}